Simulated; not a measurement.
{"formula": "NaBaPdH3", "space_group": "P6_3/mmc", "property": "point defect", "of": {"defect": "Na vacancy"}, "method": {"name": "HSE06 supercell at one k-point, with the atoms held where r²SCAN left them after a search in PBEsol, and corrected for its size", "program": "VASP 6.6.1, with our DFT code for the band gap and the permittivities, and pydefect 0.10.1 for the correction"}, "notes": ["Charges from +3 to −1 were calculated, in a supercell of 72 atoms whose images lie 10.5 Å apart. There, at one mean-value k-point, away from Γ, VASP relaxed 17 defect structures with PBEsol, and then, with r²SCAN, the best at each charge that the defect held. A relaxation stops, often at its first step in the second functional, once it is predicted to gain under 4 meV more in the first or 8 meV in the second, and that gain is counted. One that runs out of steps may have up to 50 meV left. The size correction (after Kumagai and Oba) uses a static permittivity of 12.8 to 17.0 by axis.", "VASP then ran HSE06 on six of the defect's structures and on the perfect cell, with the atoms held. Those are the states that were stable in r²SCAN or might become so, and the hybrid hasn't tested any other charge. The valence-band top is the perfect cell's highest level, moved by r²SCAN's step from its k-point to the true top, and the gap of 2.3 eV is HSE06's by our DFT code.", "Only the nearest neighbours are listed, so longer bonds may be left out.", "The remaining notes are on the crystal's structure and ground state.", "The gap in r²SCAN is typically 20 to 30% too narrow, by our tests."], "caution": "Some of these results are doubtful; see the notes after them.", "values": {"host_band_gap_eV": 2.34, "stable_charges": [1, -1], "further_charges_may_be_stable": true, "transition_levels": [{"charges": "+1/-1", "above_valence_band_eV": 0.61, "below_conduction_band_eV": 1.74}]}, "structure": {"cell": {"a": 6.066, "c": 6.055}, "sites": [["Na", "2a", 0, 0, 0], ["Ba", "2c", "1/3", "2/3", 0.25], ["Pd", "2d", "1/3", "2/3", 0.75], ["H", "6h", 0.8312, 0.6624, 0.25]], "relaxed_in": "r²SCAN", "starting_structure": "a calculated one from the Materials Project"}, "ground_state": {"method": "r²SCAN", "program": "our DFT code", "energy_above_hull_meV_per_atom": 0, "magnetic_order": "none"}, "notes_on_the_results": {"notes": ["A charge of +3 isn't counted, since its last carriers are probably the band's own, which only so small a cell holds near the defect.", "As the Fermi level rises through the gap, the defect's charge seems to go from +3 to +1, then −1. (+3/+1) isn't settled, and came out 0.04 eV above the valence-band top and 2.31 eV below the conduction-band bottom. It takes more than one electron at once, but there the charge +2 lies 0.07 eV higher, so near that a negative U isn't shown. (+1/−1) lies 0.61 eV above the valence-band top and 1.74 eV below the conduction-band bottom. It takes more than one electron at once, but there the charge 0 lies 0.01 eV higher, so near that a negative U isn't shown.", "Counting from the valence-band top, the study from r²SCAN's energies, in the same gap, has (+1/0) at 0.61 eV; (0/−1) at 0.69 eV.", "At a charge of +1, one H atom nearby moves 1.0 Å away from the site, and then has 1 Pd at 1.68 Å, while one other H atom moves 1.0 Å away from the site. At a charge of −1, its 6 nearest H (at first 2.33 Å away) move about 0.1 Å outwards. At a charge of +3, one H atom nearby moves 1.0 Å away from the site, and then has 1 Pd at 1.69 Å, while one other H atom moves 1.0 Å away from the site.", "That near the valence-band top, and at so high a charge, (+3/+1) may not lie in the gap at all, given the error of the correction for the cell's size."], "on_the_method": {"known_error": "This sort of defect wasn't checked systematically, but donors' levels deeper than 0.1 eV were 0.3 eV from measured ones on average, and anion vacancies' 0.5 eV."}}, "run_times": {"this_property": ["Our DFT code, r²SCAN single point (12 atoms, 4×4×4 k-mesh): 6 s on 4 vCPUs (AMD EPYC).", "Our DFT code, HSE06 single point with band energies (12 atoms, 4×4×4 k-mesh, bands at 4 k-points): 49 s on 16 vCPUs (AMD EPYC).", "Our DFT code, r²SCAN single point with band energies (12 atoms, 5×5×5 k-mesh, bands at 4 k-points): 8 s on 4 vCPUs (AMD EPYC).", "Our DFT code, r²SCAN DFPT Γ-point phonons, permittivity and Born charges with their ground state (12 atoms, 5×5×5 k-mesh, further k-points of its own for the field's response): 33 s on 16 vCPUs (AMD EPYC).", "Our DFT code, r²SCAN DFPT Γ-point phonons with their ground state (12 atoms, 7×7×7 k-mesh): 29 s on 16 vCPUs (AMD EPYC).", "pydefect, finite-size charge corrections, 29 runs: 2 to 5 s each on 4 vCPUs, summing to 90 s.", "Its runs, timed or not, include those on the perfect crystal, and the semilocal search for the defect's structures."]}}